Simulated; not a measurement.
{"formula": "Bi2TeO5", "space_group": "P2_1/c", "property": "refractive index and optical absorption", "method": {"name": "r²SCAN by independent particles, moved to HSE06's gap, without excitons, local fields, phonons or spin–orbit coupling", "program": "dft", "known_error": "In our tests on 54 crystals with direct gaps over 1.2 eV, it missed the refractive index measured below the gap by 3% on average, while Abbe numbers were about a quarter too high, and absorption near the edge was often only half the measured."}, "notes": ["Local fields, which are strong in a molecule or a molecular ion, would lower the index most along its bonds, and can halve the birefringence. If p, d or f levels of Bi and Te form a band edge, spin–orbit coupling mixes them, which can brighten a weak or forbidden transition, though not one that parity forbids.", "The onsets share the error of HSE06's gap. In our tests on 56 compounds of Tl, Pb or Bi, HSE06 without spin–orbit coupling missed the measured gap by 0.5 eV on average, and was usually too wide.", "Coordinates of k are in the reciprocal axes of the conventional cell.", "The remaining notes are on the crystal's structure and ground state.", "With spin–orbit coupling a gap in r²SCAN is usually too narrow, so it needn't be nearer the real one than the gap without."], "caution": "Some of these results are doubtful; see the notes after them.", "values": {"refractive_index_at_long_wavelengths": 2.29, "electronic_permittivity": 5.24, "refractive_index_at_589_nm": 2.4, "refractive_index_at_589_nm_by_polarisation": {"along b": 2.36, "at 5° from c": 2.36, "nearly perpendicular to the bc plane": 2.49}, "birefringence_at_long_wavelengths": 0.107, "birefringence_at_589_nm": 0.136, "abbe_number": 14, "onset_of_direct_absorption_at_1_per_μm_eV": 3.27, "onset_above_band_gap_eV": 0.14, "onset_of_direct_absorption_at_10_per_μm_eV": 3.46, "direct_absorption_at_589_nm_per_μm": 0, "efficiency_of_an_ideal_solar_cell_0.5_μm_thick_by_direct_absorption_percent": 2.5}, "measured": ["Measured on Bi2TeO5 (smirnite, Aem2): refractive index 2.36 (at 589 nm, middle principal value).", "Measured on Bi2TeO5 (smirnite, Aem2): refractive index 2.35 (at 589 nm, least principal value).", "Measured on Bi2TeO5 (smirnite, Aem2): refractive index 2.46 (at 589 nm, greatest principal value)."], "structure": {"cell": {"a": 9.697, "b": 7.69, "c": 7.317, "beta": 100.2}, "sites": [["Bi", "4e", 0.0213, 0.0882, 0.2144], ["Bi", "4e", 0.3737, 0.1689, 0.0384], ["Te", "4e", 0.2736, 0.5936, 0.072], ["O", "4e", 0.1053, 0.6624, 0.8774], ["O", "4e", 0.1255, 0.0801, 0.9804], ["O", "4e", 0.2747, 0.1001, 0.3976], ["O", "4e", 0.3833, 0.0976, 0.7415], ["O", "4e", 0.4073, 0.7289, 0.9864]], "relaxed_in": "r²SCAN", "starting_structure": "a calculated one from the Alexandria database"}, "ground_state": {"method": "r²SCAN", "program": "dft", "energy_above_hull_meV_per_atom": 111, "magnetic_order": "none"}, "notes_on_the_results": {"notes": ["Every transition is moved up by 0.71 eV, which makes the least direct gap 3.15 eV, as in HSE06. The band gap in HSE06 is 3.13 eV, and without phonons nothing is absorbed between the two.", "The transition across r²SCAN's least direct gap, at a point near k = (0.27, 0, −0.12), is weak: its Kane energy 2|p|²/m is 0.03 eV, as a mean over polarisations. The first transition at that point whose mean Kane energy is 1 eV or more lies 1.86 eV higher.", "The polarisations' onsets lie close together: their spread, from where one reaches 1 per μm to where all do, is 0.07 eV.", "Up to 10 eV, the mean ε₂, smoothed by 0.1 eV, has peaks of 2.0 at 3.6 eV and 7.0 at 5.7 eV.", "Sunlight (AM1.5G) offers 1.3 mA/cm² above the band gap of 3.13 eV, of which a film 500 nm thick on a mirror, with no reflection at its front, absorbs 1.0. With only the radiative loss of a perfect absorber with that gap, a film's efficiency would be 2.5%.", "Spin–orbit coupling, which is left out, narrows the least direct gap by 0.26 eV, and may move the onsets by as much.", "The remaining notes are on the crystal's structure and ground state.", "The crystal lies 111 meV per atom above another structure of this formula, a measured one (COD 9013141) in space group Aem2.", "The ground state's band edges weren't searched for again with spin–orbit coupling, so its gap with that may be too wide.", "Without spin–orbit coupling, a wide gap in r²SCAN of an oxide of Bi is typically within about 10% of the measured edge of absorption."]}, "run_times": {"this_property": ["HSE06 single point with band energies (32 atoms, 24 k-points, bands at 6 k-points): 44 s on 32 vCPUs (AMD EPYC).", "r²SCAN single point with independent-particle optics (32 atoms, 36 k-points, 260 bands, k·p interpolation between the k-points): 55 s on 16 vCPUs (AMD EPYC).", "r²SCAN single point with independent-particle optics (32 atoms, 36 k-points, 1 k-point for the optics, 48 empty bands): 28 s on 16 vCPUs (AMD EPYC).", "Together these used 46 vCPU-minutes."]}}